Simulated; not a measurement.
{"formula": "MgCdO2", "space_group": "R-3m", "property": "point defect", "of": {"defect": "In on Cd's site"}, "method": {"name": "DD-RSH-CAM supercell at one k-point, with the atoms held where r²SCAN left them after a search in PBEsol, and corrected for its size", "program": "VASP 6.6.1, with our DFT code for the band gap and the permittivities, and pydefect 0.10.1 for the correction", "known_error": "Seventeen donors' levels were 0.19 eV from measured ones on average, but the six deeper than 0.1 eV were 0.4 off and the worst 1.7."}, "notes": ["Charges from +1 to −1 were calculated, in a supercell of 72 atoms whose images lie 9.5 Å apart. There, at one mean-value k-point, away from Γ, VASP relaxed nine defect structures with PBEsol, and then, with r²SCAN, the best at each charge that the defect held. A relaxation stops, often at its first step in the second functional, once it is predicted to gain under 4 meV more in the first or 8 meV in the second, and that gain is counted. One that runs out of steps may have up to 50 meV left. The size correction (after Kumagai and Oba) uses a static permittivity of 13.5 to 14.9 by axis.", "Only the nearest neighbours are listed, so longer bonds may be left out.", "The remaining notes are on the crystal's structure and ground state.", "The gap of an oxide of Zn, Cd, In or tetravalent Sn in r²SCAN is often half the real one."], "caution": "Some of these results are doubtful; see the notes after them.", "structure": {"cell": {"a": 3.139, "c": 15.717}, "sites": [["Mg", "3a", 0, 0, 0], ["Cd", "3b", 0, 0, 0.5], ["O", "6c", 0, 0, 0.2604]], "relaxed_in": "r²SCAN", "starting_structure": "a calculated one from the Open Quantum Materials Database"}, "values": {"host_band_gap_eV": 4.03, "stable_charges": [1, 0], "transition_levels": [{"charges": "+1/0", "above_valence_band_eV": 4.02, "below_conduction_band_eV": 0.02, "kind": "shallow donor"}]}, "ground_state": {"method": "r²SCAN", "program": "our DFT code", "energy_above_hull_meV_per_atom": 59, "magnetic_order": "none"}, "notes_on_the_results": {"notes": ["VASP then ran DD-RSH-CAM on two of the defect's structures and on the perfect cell, with the atoms held. Those are the states that were stable in r²SCAN or might become so, and the hybrid hasn't tested any other charge. The valence-band top is the perfect cell's highest level, moved by r²SCAN's step from its k-point to the true top, and the gap of 4.0 eV is DD-RSH-CAM's by our DFT code. DD-RSH-CAM's share of exact exchange falls from 100% at short range to 24% at long range, which is the inverse of the crystal's electronic permittivity, and is half way between at 0.3 Å.", "As the Fermi level rises through the gap, the defect's charge goes from +1 to 0. (+1/0) is shallow: no deeper state of its electron was found, and a hydrogen-like model with a calculated band mass of 0.26 free-electron masses binds it by roughly 0.017 eV. No negative state was found to be stable in the gap.", "Counting from the valence-band top, the study from r²SCAN's energies, in HSE06's gap of 2.9 eV, has (+1/0) shallow, about 0.017 eV from the conduction-band bottom by a hydrogen-like model.", "At a charge of +1, it has 6 O at 2.21 Å, where Cd had 6 O at 2.34 Å.", "In DD-RSH-CAM some of the charge is in a band at a charge of 0, so that state is left out.", "At a charge of −1 the extra electrons spread widely from each of the search's usual starting structures that settled in PBEsol, whose conduction band lies too low. So three distorted starting structures were relaxed again at a k-point where that band lies 1.01 eV higher. None gave a settled structure with those electrons localised in the gap. A DX centre isn't ruled out.", "These further numbers aren't settled. A state at a charge of 0 isn't counted, since some of the charge is in a band. If it is counted, then by DD-RSH-CAM's own states, at +1 and 0, (+1/0) lies 0.30 eV inside the conduction band. The energy of so spread an electron depends on the cell. At its one k-point, the perfect crystal's lowest empty level lies 0.85 eV above the conduction-band bottom, and the electron gains up to 0.46 eV by exchange with itself.", "A shallow level's depth isn't the hybrid's own, since the model takes its mass and permittivity from the study in r²SCAN. In our tests on nine oxides of Zn, Cd or main-group metals, DD-RSH-CAM's gap was always wider than the measured one, by 0.7 eV on average. So this gap may be too wide, and levels may lie nearer one edge or both than is given."]}, "run_times": {"this_property": ["Our DFT code, r²SCAN DFPT permittivity and Born charges with their ground state (4 atoms, 432 k-points, further k-points of its own for the field's response): 19 s on 4 vCPUs (AMD EPYC).", "Our DFT code, RPA@r²SCAN dielectric matrix at one q-point with its ground state (4 atoms, 16 k-points, 401 empty bands, 150 eV screening cutoff): 3 s on 4 vCPUs (AMD EPYC).", "Our DFT code, DD-RSH-CAM single point (4 atoms, 256 k-points): 13 s on 16 vCPUs (AMD EPYC).", "Our DFT code, DD-RSH-CAM's screened stand-in single point with band energies (4 atoms, 256 k-points, bands at 2 k-points): 17 s on 16 vCPUs (Intel Xeon).", "Our DFT code, r²SCAN single point (4 atoms, 256 k-points): 2 s on 4 vCPUs (Intel Xeon 6975P-C).", "Our DFT code, HSE06 single point with band energies (4 atoms, 256 k-points, bands at 2 k-points): 16 s on 16 vCPUs (AMD EPYC).", "Our DFT code, r²SCAN single point with band energies (4 atoms, 500 k-points, bands at 4 k-points): 9 s on 4 vCPUs (Intel Xeon Platinum 8124M).", "Our DFT code, r²SCAN DFPT Γ-point phonons, permittivity and Born charges with their ground state (4 atoms, 432 k-points, further k-points of its own for the field's response): 20 s on 4 vCPUs (Intel Xeon 6975P-C).", "pydefect, finite-size charge corrections, 9 runs: 2 to 3 s each on 4 vCPUs, summing to 19 s.", "Its runs, timed or not, include those on the perfect crystal, and the semilocal search for the defect's structures."]}}